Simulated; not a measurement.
{"film": "amorphous In₂O₃", "defect": "one added H", "method": "Plane-wave PAW DFT in VASP 6.6.1, with the potentials In_d, Ga_d_GW, Zn, O and H, at 450 eV, in a periodic amorphous cell of about 72 metal atoms, made self-consistent at the one k-point (¼, ¼, ¼). Each run begins with a rough one in PBEsol, which in a charged cell gives a BRMIX warning, as it starts from neutral atoms. Every run is a single point at a structure that r²SCAN relaxed in our DFT code, in a cell that a learned potential had quenched. A defect's structure is a minimum from a search about one site. It needn't be the lowest there, nor its charge the stable one. The cell has one defect for about 100 O, and a uniform background cancels any charge. Its O are matched to the perfect film's by the least movement, which also names any vacant site, and a distance from the defect is from the nearest of that site and its H. r²SCAN and LAK are meta-GGAs, and HSE06 is a screened hybrid. A shift is a core electron's binding energy, as XPS sees it, less its element's mean in the perfect cell. An initial-state shift has no hole, and is that of the depth of r²SCAN's 1s level, for the metals too. A shift with the hole comes from the cost in total energy of taking an electron from one atom's O 1s, In 3d, Ga 2p or Zn 2p shell and out of the cell, while the valence electrons relax, without spin, and the atoms and the other core electrons are held. That cost less the 1s level's depth is set against its mean over eight O, or two atoms of that metal, drawn at random from the perfect cell, and the difference is added to the initial-state shift. A defect's cell is aligned with the perfect one on the levels of the half of the atoms that lie furthest from the defect. The atoms described are any hydroxyl's O, the nearest metal to any H on metal and, where electrons are trapped, the nearby metal or pair of metals whose spheres gain most s electrons in r²SCAN. Beside an H, those must also match the metals that hold the electrons in our DFT code. If that leaves no O or no metal, the most changed one is added, which is that within 4 Å whose 1s level the defect moves most, up or down. In, Ga and Zn count as bonded to O within 2.65, 2.35 and 2.5 Å, and to H within 2.45, 2.2 and 2.25, and H to O within 1.3.", "film's_making": "The film is modelled by 7 cubic, periodic and stoichiometric cells of 180 atoms, with no surface and no hydrogen of their own. A learned potential cooled each from a melt, at 30 K/ps from 1,900 to 700 K, at no pressure. Most compositions were cooled more slowly, but those like this one then tend to crystallise. 5 more of this film's cells were dropped for beginning to crystallise. r²SCAN relaxed the cells to zero pressure, though a cube keeps a shear stress of about 1 GPa, and aged them: it put a vacancy (neutral, and +2) or a proton at each O, or a hydride beside each metal atom, relaxed, undid that and relaxed again, and kept any form that was over 0.04 eV lower with no O–O or metal–metal bond. A wider search can still find lower ones. A sputtered or ALD film isn't made so, and its structure may differ.", "known_errors": "An initial-state shift can have the wrong sign beside a defect: in our first 450 or so defects, r²SCAN's hole added 0.4 to 1.0 eV at a hydroxyl, and took 0.3 to 1.0 eV from a metal with trapped electrons, 0.2 ± 0.1 from a hydride's metal and 0.1 ± 0.2 from an O beside a vacancy. Beside a charged defect that was alone, with no free carriers, the shifts would be roughly 0.2 eV higher for each positive charge and lower for each negative one, which can be 100% of them, and that isn't added. The few drawn atoms leave the zero of the shifts with a hole unsure by about 0.04 eV, or 8% of a shift of 0.5 eV. In five defects' cells, a cutoff of 600 eV or four k-points moved r²SCAN's shifts by at most 0.01 eV, or 2% of their mean size. Between gases, such shifts were within about 5% of those of PySCF with all electrons, though each metal had only two or three gases. No larger cell was tried, and no second code has repeated a film.", "lab_check": "Against hydroxyls' measured O 1s shifts in eight crystalline hydroxides and oxyhydroxides, r²SCAN's were 14% (0.16 eV) off on average, mostly too small, which passes our bar of 25%. LAK's and HSE06's were 12% off. In amorphous InGaZnO₄, ZnGa₂O₄ and ZnAl₂O₄, seven separations of O 1s from a metal's line, less the same in that metal's own oxide, were 92% (0.23 eV) off in r²SCAN, which misses that bar, though the sources themselves scatter by 0.1 to 0.3 eV. The shifts of metal–metal bonds in GaSe and InSe had the right sign and were 33% too small, but are too few for a test. No shift at a vacancy or a hydride was checked.", "series": "XPS shifts: added H atoms in amorphous In₂O₃", "cell": {"name": "cell 2, site 78", "atoms_with_no_defect": "In72 O108", "side_Å": 13.55, "film's_density_g/cm³": 6.77}, "charge": "−1", "hydrogen_is": "a hydroxyl", "atoms_within_4_Å_of_the_defect_or_described_below,_by_their_numbers_in_this_cell,_xyz_in_Å": "H 180: 0.00 0.00 0.00; O 168: -0.22 -0.53 -0.81; O 169: -0.07 0.63 1.52; In 52: -1.16 -1.85 0.68; In 23: 1.36 2.04 0.71; In 69: -1.11 1.46 -2.03; In 68: 1.96 -0.30 -2.04; O 78: 0.39 2.61 -1.08; In 38: -1.80 1.88 1.47; O 131: 2.78 1.17 -0.63; O 103: -2.50 1.81 -0.53; O 136: 2.86 -1.53 -0.64; O 148: 0.32 0.50 -3.26; O 127: -0.58 -1.75 2.85; O 166: 0.41 -3.38 0.73; O 97: 2.56 0.81 2.22; In 29: 0.79 0.24 3.46; O 75: -0.32 3.32 1.69; In 13: 3.58 -0.61 1.06; O 118: -2.30 0.06 -3.23; O 101: 1.31 -2.00 -3.17; In 19: -3.94 -0.73 1.19", "about_this_form": ["A wider search in r²SCAN has since found a lower form at this site and charge.", "In r²SCAN this form's highest filled level lies over the conduction edge or within 0.3 eV of it, so in a larger cell the band may take its electrons.", "Its H is bonded as at charge +1, and metals nearby trap the two further electrons. Except in Ga-rich films with no In, such forms nearly always lie over their site's form at +1 in HSE06, even with the Fermi level at the conduction edge.", "The film doesn't go back once this defect is undone, so its changes include a lasting rearrangement."], "atoms": [{"line": "O 1s of atom 168", "is": "a hydroxyl's O", "neighbours_(and_how_many_O_each_metal_has)": "In at 2.20 Å (4 O), In at 2.50 Å (6 O), In at 2.52 Å (6 O); H at 0.993 Å", "from_the_defect_Å": 0.99, "in_the_perfect_film": "In at 2.08 Å (5 O), In at 2.28 Å (6 O), In at 2.32 Å (6 O), In at 2.52 Å (6 O)", "moved_from_there_Å": 0.75, "initial-state_shift_in_r²SCAN_eV": 0.52, "of_which_the_change_from_the_perfect_film_eV": 0.47, "shift_with_the_hole_eV": {"r²SCAN": 0.92, "LAK": 1.05, "HSE06": 0.89}}, {"line": "In 3d of atom 19", "is": "a metal with a share of the trapped electrons", "neighbours": "O at 2.09, 2.14, 2.14 and 2.47 Å; nearest metal In at 3.04 Å", "from_the_defect_Å": 4.18, "in_the_perfect_film": "O at 2.02, 2.06, 2.08, 2.19 and 2.27 Å; nearest metal In at 3.16 Å", "moved_from_there_Å": 0.54, "s_electrons_gained_in_r²SCAN": 0.11, "initial-state_shift_in_r²SCAN_eV": 0.27, "of_which_the_change_from_the_perfect_film_eV": 0.21, "shift_with_the_hole_eV": {"r²SCAN": -0.41, "LAK": -0.43, "HSE06": -0.45}}, {"line": "In 3d of atom 52", "is": "a metal with a share of the trapped electrons", "neighbours": "O at 2.18, 2.19, 2.20 and 2.25 Å; nearest metal In at 3.04 Å", "from_the_defect_Å": 2.29, "in_the_perfect_film": "O at 2.08, 2.13, 2.15, 2.21 and 2.27 Å; nearest metal In at 3.27 Å", "moved_from_there_Å": 0.47, "s_electrons_gained_in_r²SCAN": 0.07, "initial-state_shift_in_r²SCAN_eV": 0.68, "of_which_the_change_from_the_perfect_film_eV": 0.27, "shift_with_the_hole_eV": {"r²SCAN": 0.04, "LAK": 0.05, "HSE06": 0.01}}], "other_atoms_within_4_Å": {"columns": "the atom (and its neighbours), its distance from the defect in Å, its initial-state shift in r²SCAN, and the change in that from the perfect film, in eV", "rows": ["O 169 (In3, was In4) 1.65 -0.08 -0.53", "In 23 (6 O) 2.55 -0.20 0.21", "In 69 (6 O) 2.74 -0.12 0.23", "In 68 (6 O) 2.85 -0.05 0.08", "O 78 (In3) 2.85 -0.59 -0.09", "In 38 (5 O) 2.99 -0.48 -0.55", "O 131 (In4, was In3) 3.08 -0.09 0.16", "O 103 (In3) 3.13 -0.30 -0.16", "O 136 (In3) 3.30 -0.29 -0.10", "O 148 (In4) 3.31 0.27 0.12", "O 127 (In4) 3.39 0.34 0.02", "O 166 (In4) 3.48 0.07 -0.25", "O 97 (In4) 3.49 -0.21 -0.17", "In 29 (6 O) 3.56 0.10 0.28", "O 75 (In4) 3.74 -0.34 -0.86", "In 13 (6 O, was 5 O) 3.79 -0.04 -0.13", "O 118 (In3) 3.96 0.24 0.32", "O 101 (In3) 3.97 -0.19 -0.21"]}, "initial-state_shifts_in_r²SCAN_of_the_cell's_107_O_other_than_a_hydroxyl's": {"mean_change_from_the_perfect_film_of_the_12_within_4_Å_eV": -0.14, "greatest_eV": {"here": 0.94, "at_the_same_sites_in_the_perfect_film": 0.89}, "number_over_+0.8_eV": {"here": 1, "at_the_same_sites_in_the_perfect_film": 2}}, "rough_addition_to_the_shifts_beside_the_defect_if_it_were_alone,_with_no_background_or_free_carriers,_as_a_point_charge_in_the_film's_calculated_static_permittivity_eV": -0.16, "mean_seconds_for_one_hole_on_16_vCPUs,_with_the_last_two_starting_from_r²SCAN's_orbitals": {"the start in PBEsol": 260, "r²SCAN": 384, "LAK": 555, "HSE06": 2724}, "run_times": ["r²SCAN ground state, with core levels and field gradients, in VASP, 2 runs (180 to 181 atoms): 514 to 587 s each on 16 vCPUs (AMD EPYC, Intel Xeon).", "single points with a core hole in r²SCAN, then LAK, then HSE06, in VASP, 3 runs (181 atoms): 3,476 to 4,412 s each on 16 vCPUs (AMD EPYC, Intel Xeon).", "LAK ground state, with core levels and field gradients, in VASP (181 atoms): 795 s on 16 vCPUs (AMD EPYC).", "HSE06 ground state, with core levels and field gradients, in VASP (181 atoms): 3,284 s on 16 vCPUs (AMD EPYC)."]}